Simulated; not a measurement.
{"conductor": "TiSi2 (C54)", "space_group": "Fddd", "boundary": "(101) twin boundary", "disorientation_deg": 59, "guest": "H as an interstitial", "series": ["The resistance that guests add to the (101) twin boundary of TiSi2 (C54)", "The resistance that H adds to conductors' grain boundaries"], "method": "Landauer transmission at zero bias between two semi-infinite perfect crystals, from plane-wave PAW DFT in our DFT code, in r²SCAN, PBEsol and LAK (the meta-GGA of Lebeda, Aschebrock and Kümmel), all on one structure. The junction's potential comes from a slab of 139 atoms, with about 15 Å or more of each crystal, k-points that span 38 Å or more, a Gaussian smearing of 0.1 eV and no search for lower electronic states. Each crystal's potential comes from a bulk run of its own. The plane waves fade out smoothly around 510 eV in r²SCAN, 480 eV in PBEsol and 570 eV in LAK. The conductance per area, G, is averaged over the electrons' energies at 300 K, with the atoms at rest, and is summed over 806 inequivalent k-points in r²SCAN, which the program refined. With G₁ and G₂ the perfect crystals' ballistic conductances, the specific resistance is 1/G − (1/G₁ + 1/G₂)/2, a formula that takes the arriving electrons' directions to be randomised. 1 fΩ m² is 10⁻¹⁵ Ω m². Those sizes and methods are of the cell with 2.49 guests per nm². The clean boundary has the same cutoffs, in its own repeat.", "structure_found_by": "The clean boundary is flat, ordered and at 0 K. 928 trials on interatomic potentials, ranked by the learned potential PET-MAD, proposed its forms, at the crystal's own composition. r²SCAN relaxed the best in a periodic bicrystal, whose boundaries are about 14 Å apart, and this is the lowest that ended soundly, or the simplest that ties with it. It was then set between two perfect crystals at r²SCAN's lattice, which were held at the offset of that bicrystal's grains, and r²SCAN relaxed the 19 Å between them again, in a slab with about 7 Å or more of each. At 1.24 guests per nm², a learned potential proposed the guest's sites, r²SCAN relaxed 15 of them, and the lowest sound one was taken. Each denser cell starts from that site in a smaller repeat, with no new search, so it needn't be the lowest form at its coverage, and whether it would form wasn't calculated. Every cell was relaxed as a bicrystal with guests at one of its two boundaries, whose grains could part and slide, and then between perfect crystals as the clean one was. The guests are an ordered array, and not a random one. The dilute guest had no moment over 0.1 μB, so no cell has spin.", "tests": "On 15 ordered grain boundaries in 11 conductors, 25 Å of each crystal in the slab changed the resistance by at most 0.5%. Relaxing a region about 10 Å thicker around each of those boundaries changed its resistance by at most 2%. As a second code, SIESTA with TBtrans repeated 200 of our smaller ordered boundaries in PBEsol, on the same structures and by the same formula. Of those, 95 had a guest, and 183 were drawn at random. It gave no result on 2 more. Our DFT code's whole resistance differed from SIESTA's by a median 1.3%, and by at most 20%. In seven null tests, in which the guest was the host's own atom in a shaken supercell, the resistance came within 1.5% of the clean boundary's, and our margin for a real change is twice that. Without the refined run, what the guests add in the main method moved by a median 0.2% of the clean boundary's resistance, and by at most 3%, in 51 cells of 19 cases. A null test at copper's coherent twin was then 3.6% off, so without that run the margin is 7% at a boundary that reflects under a tenth.", "lab_check": "We found no usable measurement of what a known amount of an impurity adds to a boundary's resistance. On elemental metals' clean boundaries this method missed its lab check, as in earlier studies, since real polycrystals resisted up to several times as much.", "the_dilute_site": {"about": "In r²SCAN, PBEsol and RPBE, on r²SCAN's structures, scaled to each method's lattice, at a fixed length and at 0 K. A negative energy favours the boundary over the guest's lowest such site in the bulk. In 20 tests, twice the area moved such an energy by about 0.04 eV on average (3 to 6% of the mean size), and by 0.2 eV at most. The lab check above isn't of these energies.", "sort": "an added atom", "distance_from_the_boundary's_plane_A": 3.73, "segregation_energy_eV": {"r²SCAN": 0.1, "PBEsol": 0.1, "RPBE": 0.08}}, "by_coverage": [{"guests_per_nm2": 1.24, "guests'_spacing_along_their_rows_and_between_those_A": [9.6, 8.4], "doubts": ["Some of these results are doubtful; see the notes after them."], "results": {"r²SCAN": {"specific_resistance_fOhm_m2": 1.08, "conductance_per_fOhm_m2": 0.3794, "perfect_crystal's_ballistic_conductance_per_fOhm_m2": 0.643, "percent_of_channels_reflected": 41.0, "program's_estimate_of_the_k_sum's_error_in_the_conductance_percent": 0.9}, "PBEsol": {"specific_resistance_fOhm_m2": 1.07, "conductance_per_fOhm_m2": 0.3804, "perfect_crystal's_ballistic_conductance_per_fOhm_m2": 0.643, "percent_of_channels_reflected": 40.8, "program's_estimate_of_the_k_sum's_error_in_the_conductance_percent": 0.9}, "LAK": {"specific_resistance_fOhm_m2": 1.07, "conductance_per_fOhm_m2": 0.3827, "perfect_crystal's_ballistic_conductance_per_fOhm_m2": 0.647, "percent_of_channels_reflected": 40.9, "program's_estimate_of_the_k_sum's_error_in_the_conductance_percent": 0.8}}, "clean_boundary's_specific_resistance_fOhm_m2": {"r²SCAN": 0.982, "PBEsol": 0.97, "LAK": 0.965}, "added_resistance_fOhm_m2": {"r²SCAN": 0.1, "PBEsol": 0.104, "LAK": 0.103}, "added_as_percent_of_the_clean": {"r²SCAN": 10, "PBEsol": 11, "LAK": 11}, "agreement": "All 3 methods with a value have it raise the resistance, by 10% to 11%.", "in_r²SCAN": {"guest's_neighbours_within_1.25_times_its_shortest_bonds_A": {"Si": [1.79, 1.82], "Ti": [1.84, 1.85]}, "widening_over_the_clean_boundary_A": 0.02, "grains'_slide_from_the_start_A": 0.0, "largest_change_in_a_distance_under_3.5_A_from_the_start_A": 0.01, "guest's_Bader_charge_e": -0.67}, "notes_on_the_results": {"doubts": ["In r²SCAN and PBEsol and LAK this cell or the clean one lacks the second, refined self-consistent run, so their difference is less sure."]}}, {"guests_per_nm2": 2.49, "guests'_spacing_along_their_rows_and_between_those_A": [4.9, 8.2], "doubts": ["Some of these results are doubtful; see the notes after them."], "results": {"r²SCAN": {"specific_resistance_fOhm_m2": 1.19, "conductance_per_fOhm_m2": 0.3643, "perfect_crystal's_ballistic_conductance_per_fOhm_m2": 0.644, "percent_of_channels_reflected": 43.4, "program's_estimate_of_the_k_sum's_error_in_the_conductance_percent": 0.8}, "PBEsol": {"specific_resistance_fOhm_m2": 1.19, "conductance_per_fOhm_m2": 0.3646, "perfect_crystal's_ballistic_conductance_per_fOhm_m2": 0.643, "percent_of_channels_reflected": 43.3, "program's_estimate_of_the_k_sum's_error_in_the_conductance_percent": 0.6}, "LAK": {"specific_resistance_fOhm_m2": 1.18, "conductance_per_fOhm_m2": 0.3673, "perfect_crystal's_ballistic_conductance_per_fOhm_m2": 0.647, "percent_of_channels_reflected": 43.3, "program's_estimate_of_the_k_sum's_error_in_the_conductance_percent": 0.8}}, "clean_boundary's_specific_resistance_fOhm_m2": {"r²SCAN": 0.982, "PBEsol": 0.97, "LAK": 0.965}, "added_resistance_fOhm_m2": {"r²SCAN": 0.21, "PBEsol": 0.219, "LAK": 0.213}, "added_as_percent_of_the_clean": {"r²SCAN": 21, "PBEsol": 23, "LAK": 22}, "agreement": "All 3 methods with a value have it raise the resistance, by 21% to 23%.", "in_r²SCAN": {"guest's_neighbours_within_1.25_times_its_shortest_bonds_A": {"Si": [1.79, 1.82], "Ti": [1.84, 1.84]}, "widening_over_the_clean_boundary_A": 0.04, "grains'_slide_from_the_start_A": 0.01, "largest_change_in_a_distance_under_3.5_A_from_the_start_A": 0.08, "guest's_Bader_charge_e": -0.67}, "notes_on_the_results": {"doubts": ["In r²SCAN and PBEsol and LAK this cell or the clean one lacks the second, refined self-consistent run, so their difference is less sure."]}}], "the_boundary": {"about": "In r²SCAN, for the clean boundary in the periodic bicrystal. A bond joins unlike atoms within 3.47 Å. An atom is disturbed if its neighbours lie, as a root mean square, over a tenth of the shortest bond from their places in either grain.", "lattice_constants_A": [4.779, 8.228, 8.521], "energy_J_m2": 0.306, "excess_volume_A3_per_A2": -0.12, "repeat's_area_A2": 40.2, "the_boundary's_plane_is": "a mirror", "disturbed_atoms_per_nm2": 14.9, "net_bonds_missing_per_nm2": 0.0, "shortest_distances_A": {"bicrystal": {"Si–Si": 2.5, "Si–Ti": 2.52, "Ti–Ti": 3.14}, "bulk": {"Si–Si": 2.52, "Si–Ti": 2.55, "Ti–Ti": 3.19}}}, "structure_at_2.49_guests_per_nm2": {"guest's_place_among_the_atoms_between_counted_from_0": 18, "repeat_in_the_plane_A": [[8.228, 0.0, 0.0], [0.0, 4.885, 0.0]], "lower_crystal": {"fills_the_heights_below_A": 5.142, "vectors_A": [[0.0, 4.885, 0.0], [-8.228, 0.0, 0.0], [4.114, -1.1688, 2.0841]], "atoms_A": [["Ti", 13.373, 5.632, 12.437], ["Ti", 11.316, 4.359, 10.353], ["Si", 7.922, 3.085, 8.268], ["Si", 10.596, 3.085, 8.268], ["Si", 8.539, 4.359, 10.353], ["Si", 14.093, 4.359, 10.353]]}, "atoms_between_A": [["Ti", 1.028, 4.251, 6.18], ["Ti", 3.094, 1.807, 6.18], ["Si", 0.318, 1.806, 6.164], ["Si", 5.863, 1.819, 6.186], ["Si", 3.809, 4.249, 6.171], ["Si", 6.483, 4.264, 6.184], ["Si", 7.922, 3.085, 8.218], ["Si", 1.762, 0.665, 8.242], ["Si", 2.372, 3.1, 8.247], ["Si", 4.412, 0.641, 8.255], ["Ti", 7.19, 0.642, 8.286], ["Ti", 5.15, 3.085, 8.289], ["Si", 0.378, 4.425, 10.264], ["Ti", 1.043, 1.944, 10.341], ["Si", 3.77, 1.916, 10.339], ["Ti", 3.07, 4.358, 10.347], ["Si", 6.322, 1.878, 10.354], ["Si", 5.826, 4.365, 10.372], ["H", 7.747, 2.894, 10.747], ["Si", 2.359, 0.735, 12.427], ["Si", 1.775, 3.176, 12.443], ["Si", 7.946, 0.709, 12.451], ["Si", 4.392, 3.193, 12.459], ["Ti", 7.174, 3.154, 12.475], ["Ti", 5.158, 0.749, 12.483], ["Si", 6.56, 4.643, 14.488], ["Ti", 1.036, 4.461, 14.49], ["Ti", 3.064, 2.02, 14.493], ["Si", 5.771, 2.2, 14.494], ["Si", 0.392, 2.017, 14.499], ["Si", 3.709, 4.465, 14.503], ["Ti", 7.177, 3.189, 16.488], ["Ti", 5.144, 0.746, 16.49], ["Si", 7.929, 0.748, 16.541], ["Si", 4.393, 3.191, 16.546], ["Si", 1.747, 3.187, 16.566], ["Si", 2.347, 0.745, 16.568], ["Si", 6.461, 1.933, 18.605], ["Si", 5.861, 4.375, 18.606], ["Si", 0.298, 4.35, 18.637], ["Ti", 3.075, 4.352, 18.631], ["Ti", 1.019, 1.91, 18.631], ["Si", 3.795, 1.907, 18.638], ["Ti", 7.188, 0.643, 20.687], ["Ti", 5.133, 3.085, 20.687], ["Si", 7.908, 3.083, 20.707], ["Si", 4.413, 0.64, 20.708], ["Si", 1.74, 0.634, 20.708], ["Si", 2.353, 3.076, 20.708], ["Ti", 3.079, 1.803, 22.786], ["Ti", 1.014, 4.246, 22.786], ["Si", 3.791, 4.245, 22.788], ["Si", 6.471, 4.255, 22.779], ["Si", 0.302, 1.803, 22.788], ["Si", 5.85, 1.812, 22.779]], "upper_crystal": {"fills_the_heights_above_A": 23.822, "vectors_A": [[0.0, -4.885, 0.0], [8.228, 0.0, 0.0], [-4.114, 1.1688, 2.0841]], "atoms_A": [["Ti", 3.075, 1.806, 22.78], ["Ti", 5.132, 3.08, 20.696], ["Si", 8.526, 4.354, 18.612], ["Si", 5.852, 4.354, 18.612], ["Si", 7.909, 3.08, 20.696], ["Si", 2.355, 3.08, 20.696]]}}, "notes_on_the_results": {"doubts": ["In r²SCAN the guest hardly binds to this boundary, if at all, so it wouldn't gather there. Its site lies 3.7 Å from the plane, inside a grain."]}, "run_times": ["r²SCAN relaxation between two leads, in our DFT code (90 atoms): 9 s on one H200.", "r²SCAN relaxation of a bicrystal and its third vector, in our DFT code, 4 runs (84 to 169 atoms): 27 to 317 s each on 32 vCPUs (AMD EPYC 9755, Intel Xeon).", "r²SCAN relaxation between two leads, in our DFT code, 2 runs (91 to 181 atoms): 156 to 391 s each on 32 vCPUs (AMD EPYC 9755).", "r²SCAN transmission in our DFT code, 2 runs (139 to 277 atoms): 125 to 258 s each on one H100.", "PBEsol transmission in our DFT code, 2 runs (139 to 277 atoms): 119 to 240 s each on one H100.", "LAK transmission in our DFT code, 3 runs (138 to 277 atoms): 87 to 332 s each on one H100.", "r²SCAN transmission in our DFT code (138 atoms): 1,063 s on 32 vCPUs (Intel Xeon).", "PBEsol transmission in our DFT code (138 atoms): 3,897 s on 32 vCPUs (Intel Xeon)."]}